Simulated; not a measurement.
{"formula": "Ag2Mo3O9(SeO3)", "space_group": "P2_1/c", "property": "spin–orbit splittings at the band edges", "method": {"name": "r²SCAN with spin–orbit coupling", "program": "dft", "known_error": "In our tests on 11 semiconductors with no atom heavier than tellurium, r²SCAN's split-off energies were typically 5% under the measured ones (in Carrier and Wei, arXiv:cond-mat/0403409), while its gaps are usually too narrow, and its spin splittings have had only one test against measurement (Sakano et al., arXiv:1205.3005)."}, "notes": ["The bands, and so the gap, were made self-consistent with spin–orbit coupling, with no atom moved.", "The crystal has an inversion, which with time reversal keeps every level twofold, so no band's spins are split.", "Coordinates of k are in the reciprocal axes of the conventional cell.", "The remaining notes are on the crystal's structure and ground state.", "r²SCAN puts Cu's and Ag's filled d levels too high, so such a compound's gap is typically 0.8 to 1.5 eV too narrow, and can close."], "structure": {"cell": {"a": 7.346, "b": 11.058, "c": 13.04, "beta": 108.07}, "sites": [["Ag", "4e", 0.2173, 0.1016, 0.3083], ["Ag", "4e", 0.2542, 0.0715, 0.8183], ["Mo", "4e", 0.2045, 0.2471, 0.0573], ["Mo", "4e", 0.2038, 0.582, 0.0717], ["Mo", "4e", 0.2126, 0.5826, 0.5598], ["Se", "4e", 0.1544, 0.693, 0.8088], ["O", "4e", 0.0728, 0.2316, 0.6891], ["O", "4e", 0.087, 0.5952, 0.7014], ["O", "4e", 0.1137, 0.0801, 0.0545], ["O", "4e", 0.1238, 0.7482, 0.5388], ["O", "4e", 0.1335, 0.0828, 0.533], ["O", "4e", 0.1288, 0.5828, 0.1858], ["O", "4e", 0.2177, 0.5873, 0.9095], ["O", "4e", 0.2688, 0.235, 0.9405], ["O", "4e", 0.2844, 0.575, 0.4466], ["O", "4e", 0.4158, 0.2447, 0.1567], ["O", "4e", 0.4268, 0.5815, 0.6599], ["O", "4e", 0.4457, 0.5836, 0.125]], "relaxed_in": "r²SCAN", "starting_structure": "a calculated one from the Materials Project"}, "values": {"r²SCAN_gap_without_the_coupling_eV": 1.73, "r²SCAN_gap_with_the_coupling_eV": 1.7, "valence_top_at": "zone-boundary point k = (0.5, 0.5, −0.5)", "conduction_bottom_at": "near k = (0, 0.08, 0)", "valence_spin_splitting_meV": 0, "valence_spin_splitting_coefficient_α_eV_Å": 0, "conduction_spin_splitting_meV": 0, "conduction_spin_splitting_coefficient_α_eV_Å": 0}, "ground_state": {"method": "r²SCAN", "program": "dft", "energy_above_hull_meV_per_atom": 5, "magnetic_order": "none"}, "notes_on_the_results": {"notes": ["Without the coupling, neither edge is a threefold level that lies clear of the other bands, so no split-off energy is given."]}, "run_times": {"this_property": ["r²SCAN+SOC single point with band energies (72 atoms, 12 k-points, with a search for the band edges over many further k-points): 2.1 min on 16 vCPUs (AMD EPYC)."]}}